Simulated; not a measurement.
{"formula": "La2Ni2Cu", "space_group": "P4/mbm", "property": "Bader charges", "method": {"name": "r²SCAN, with Bader's analysis of the density", "program": "our DFT code", "known_error": "In our tests on over 100 crystals, our DFT code's and VASP's mean charges of an element differed by 0.01 e in the median, and by about 0.3 e at most, in perchlorates, where our DFT code's match a calculation with all the electrons."}, "notes": ["A Bader charge is not an oxidation state: in a salt it's usually smaller, and in an alloy it also counts how the atoms share the space.", "Our own script averages the atoms' charges, and gives any maximum of the density on a bond between two like atoms of a non-metal or metalloid to those atoms.", "Electrons between the atoms, as in an electride, count as an atom's unless the density has a maximum there."], "structure": {"cell": {"a": 7.318, "c": 3.837}, "sites": [["La", "4g", 0.1838, 0.6838, 0], ["Ni", "4h", 0.3822, 0.8822, 0.5], ["Cu", "2b", 0, 0, 0.5]], "relaxed_in": "r²SCAN", "starting_structure": "a calculated one from the Alexandria database"}, "values": {"mean_charges_e": {"La": 1.24, "Ni": -0.89, "Cu": -0.69}, "mean_basin_volumes_Å3": {"La": 22.1, "Ni": 18.4, "Cu": 21.8}}, "ground_state": {"method": "r²SCAN", "program": "our DFT code", "energy_above_hull_meV_per_atom": 74, "magnetic_order": "none"}, "notes_on_the_results": {"notes": ["The remaining notes are on the crystal's structure and ground state.", "Another structure of this formula, one from Alexandria in space group Immm, lies 68 meV per atom below the crystal."]}, "run_times": {"this_property": ["Our DFT code, r²SCAN single point with Bader charges (10 atoms, 448 k-points): 58 s on 4 vCPUs (Intel Xeon)."]}}